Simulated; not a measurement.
{"step": "SiHN(CH3)2* → SiN(CH3)2* + H*", "face": "NiSi₂(111)", "about": "Part of a network of reactions for the thermal atomic layer deposition of NiSi2 on itself. The slab was cut from the crystal at rev-vdW-DF2's lattice (a = 5.437 Å), and is 10.9 Å thick, with its lowest 50% of atoms held and Si outermost. In rev-vdW-DF2 it had the lowest surface energy of 18 endings of 9 low-index faces that aren't polar, each in its smallest cell, at chemical potentials midway between those of the film's equilibria with its two neighbouring solids. In rev-vdW-DF2's tests of this slab with Cl, CO and an adatom, a finer k-mesh than the energies' moved an energy of adsorption by up to 0.02 eV (2.5%), a wider cell (where the site was the same) by 0.009 eV (1.1%), and more held layers by 0.01 eV (1.2%), where the percentages are of those energies' mean size.", "method": "Plane-wave PAW DFT in our DFT code. rev-vdW-DF2 made the structures and vibrations, from starts that learned potentials proposed, and r²SCAN+rVV10, optB88-vdW and RPBE are single points on those structures. optB88-vdW is close kin to rev-vdW-DF2, so their agreement shows little, and RPBE has no dispersion, so it binds large fragments too weakly. A star marks what is adsorbed. Each fragment is alone in its cell on a clean face, where a film that grows is crowded and rough. Energies are electronic, with no zero-point energy unless they say so. The slab is Ni36Si72, with its lowest 54 atoms held, in a cell of 1.15 nm² by 27.5 Å, with a dipole correction. Its k-mesh is 2×2 shifted for structures and 3×3 shifted for energies, which are extrapolated from a Gaussian smearing of 0.2 eV. Each energy had a search for lower electronic states. rev-vdW-DF2's also tested for a magnet, and the other methods have spin only where it found one. Wavenumbers are with the slab held still, so by the reduced mass the stretch of a bond to one of its atoms is too low, by up to about half where that atom is much the lighter. Reactants and products are each at their lowest found, and apart, from runs that aren't among those timed here. Atoms count as bonded within 1.22 times the sum of their covalent radii plus 0.1 Å, and hollows of different stacking aren't told apart.", "search": "The learned potential PET-MAD began 18 scans and 40 guesses with the bonds half made, and refined the lowest, which it also tried at 24 other places. Another learned potential climbed from 32 copies of the lowest tops. DFT tried 2 of the lowest paths, and a lower one may exist. Moves between sites and conformers are taken to be faster than the step. One calculator jumped between all these structures, which is the likely cause of any warning on its trajectory's energy.", "known_errors": ["Against 15 barriers of small molecules on Ru, Rh, Ir and NiAl, derived from measurements (three are those of functionals that match molecular beams, one of them RPBE), the mean absolute error was 0.41 eV (46% of the mean size) in rev-vdW-DF2, 0.50 (55%) in r²SCAN+rVV10, 0.35 (39%) in optB88-vdW and 0.16 (18%) in RPBE. On average rev-vdW-DF2 put the 7 from the gas 0.56 eV (77%) too low, the 5 splittings on the surface 0.29 eV (31%) too low and the 3 recombinations 0.28 eV (22%) too high. In rev-vdW-DF2, 29 differences between them of over 0.2 eV (0.87 on average) were 58% off, and 86% had the right sign. So rev-vdW-DF2 missed our pass mark (0.2 eV and 25%, with differences under 50% off and 85% right in sign). RPBE met it. Trends between faces are barely tested. No measured case had a halogen, a precursor or a large ligand, or was on Mo or a silicide.", "A random 162 steps were searched again on PET-MAD alone, about three times as hard and from another seed. In rev-vdW-DF2 its top was over 0.1 eV lower (about 14% of a typical barrier) in 24, and that much higher in 11. Only 10 of the lower ones were converged saddles that lead to the products, and those were at most 0.5 eV lower.", "As a test of the program alone, VASP made r²SCAN+rVV10 single points on the same structures for 1099 steps of smaller fragments without spin. Its barriers differed from our DFT code's by a mean 0.004 eV (0.6% of their mean size), and by at most 0.03."], "outcome": "The top is a saddle that was converged on DFT's forces, with a negative curvature along its mode. DFT relaxations from its two sides gave the structures before and after it. Those could stop at 0.05 eV/Å, so either may be a shelf and no true minimum.", "top_above_the_reactants_eV": {"rev-vdW-DF2": 0.49, "r²SCAN+rVV10": 0.59, "optB88-vdW": 0.51, "RPBE": 0.5, "range": "0.10 eV, 19% of their mean size (0.10 eV without RPBE)"}, "reaction_energy_eV": {"rev-vdW-DF2": -0.14, "r²SCAN+rVV10": -0.15, "optB88-vdW": -0.16, "RPBE": -0.16, "range": "0.02 eV, 13% of their mean size (0.02 eV without RPBE)", "signs": "agree"}, "rates": {"about": "By transition-state theory, at kT/h over the highest in free energy of the top and the two sides, with no tunnelling, diffusion or count of equivalent paths. Where two fragments meet, a constant is per site, and is to be multiplied by both coverages. The adsorbate's atoms vibrate harmonically on a rigid slab, with imaginary modes and those under 50 cm⁻¹ raised to that, which understates the entropy of what is loosely bound.", "°C": [200, 300, 400], "forward": {"rev-vdW-DF2_zero_point_change_to_the_top_eV": -0.09, "rev-vdW-DF2_prefactor_over_the_top_at_300_°C_per_s": "1.2e+13", "log10_rate_constant_per_s": {"rev-vdW-DF2": [8.8, 9.6, 10.1], "r²SCAN+rVV10": [7.7, 8.7, 9.4], "optB88-vdW": [8.6, 9.4, 10.0], "RPBE": [8.7, 9.5, 10.1], "range": [1.1, 0.9, 0.7], "range_without_RPBE": [1.1, 0.9, 0.7]}}, "backward": {"rev-vdW-DF2_zero_point_change_to_the_top_eV": -0.08, "rev-vdW-DF2_prefactor_over_the_top_at_300_°C_per_s": "1.1e+13", "log10_rate_constant_per_s": {"rev-vdW-DF2": [7.1, 8.1, 8.9], "r²SCAN+rVV10": [5.9, 7.2, 8.1], "optB88-vdW": [6.7, 7.8, 8.7], "RPBE": [6.8, 7.9, 8.7], "range": [1.2, 0.9, 0.8], "range_without_RPBE": [1.2, 0.9, 0.8]}}}, "in_rev-vdW-DF2": {"apart": {"SiHN(CH3)2*": "N to 1 Si; Si to 1 Ni and 2 Si", "SiN(CH3)2*": "N to 1 Si; Si to 1 Ni and 2 Si", "H*": "H to 1 Si"}, "along_the_path": {"before": {"eV_against_the_top_on_the_structures_mesh": -0.52, "parting_Si10–H11_Å": 1.5, "bonded": "N to 1 Si; Si to 1 Ni and 2 Si"}, "top": {"eV_against_the_top_on_the_structures_mesh": 0.0, "parting_Si10–H11_Å": 1.79, "bonded": "N to 1 Si; Si to 1 Ni and 2 Si; H to 1 Si"}, "after": {"eV_against_the_top_on_the_structures_mesh": -0.17, "parting_Si10–H11_Å": 2.78, "bonded": "N to 1 Si; Si to 1 Ni and 2 Si; H to 1 Si"}}, "at_the_top": {"bonds_to_the_slab_Å": {"N5–Si(s)": [1.93], "Si10–Ni(s)": [2.39], "Si10–Si(s)": [2.5, 2.78], "H11–Si(s)": [1.69]}, "own_bonds_Å": {"C1–N5": 1.49, "N5–C6": 1.49, "N5–Si10": 1.99, "Si10–H11": 1.79}, "bader_charge_e": -0.5, "bader_charges_e": {"C1": 0.28, "N5": -1.48, "C6": 0.28, "Si10": 0.79}, "work_function_eV": {"clean": 4.74, "with_it": 3.98}, "d_band_centre_of_the_bonded_atoms_when_clean_eV": -2.67, "largest_move_of_a_slab_atom_Å": 0.1, "wavenumbers_cm-1": "118i 89 100 137 206 224 226 236 271 312 326 470 483 618 866 1004 1071 1095 1142 1198 1243 1386 1412 1415 1420 1435 1439 2919 2925 2995 2997 3010 3015", "structure_Å": "C1 0.00 0.00 2.64; H2 -0.44 0.21 3.63; H3 0.99 -0.46 2.77; H4 0.12 0.94 2.09; N5 -0.89 -0.92 1.90; C6 -1.06 -2.18 2.68; H7 -0.09 -2.69 2.79; H8 -1.76 -2.85 2.17; H9 -1.47 -1.93 3.68; Si10 -2.67 -0.07 1.62; H11 -2.32 1.68 1.64; Si(s) -0.42 -1.17 0.04; Ni(s) -2.33 -0.04 -0.75; Si(s) -4.27 -1.23 0.09; Si(s) -2.29 2.19 0.03"}}, "run_times": ["a search for a fragment's poses with the learned potential PET-MAD (119 atoms): 690 s on 16 vCPUs (Intel Xeon).", "a search for a step's saddles with the learned potential PET-MAD (119 atoms): 1,309 s on 16 vCPUs (AMD EPYC).", "rev-vdW-DF2 search for a saddle and its ends in our DFT code, with the learned potential PET-MAD choosing the steps (119 atoms): 882 s on 16 vCPUs (Intel Xeon).", "rev-vdW-DF2 relaxation of a slab in our DFT code (108 atoms): 33 s on 16 vCPUs (AMD EPYC).", "rev-vdW-DF2 single point on a slab in our DFT code, with a search for lower electronic states, 3 runs (108 to 119 atoms): 26 to 305 s each on 16 vCPUs (AMD EPYC).", "r²SCAN+rVV10 single point on a slab in our DFT code, with a search for lower electronic states, 2 runs (108 to 119 atoms): 128 to 500 s each on 16 vCPUs (AMD EPYC, Intel Xeon).", "optB88-vdW single point on a slab in our DFT code, with a search for lower electronic states, 2 runs (108 to 119 atoms): 47 to 99 s each on 16 vCPUs (AMD EPYC).", "RPBE single point on a slab in our DFT code, with a search for lower electronic states, 2 runs (108 to 119 atoms): 45 to 55 s each on 16 vCPUs (AMD EPYC).", "searches for saddles and their ends with a learned potential, and not DFT (119 atoms): 34 s on one shared H100.", "rev-vdW-DF2 force constants of an adsorbate by finite differences in our DFT code, 2 runs (119 atoms): 819 to 2,045 s each on 16 vCPUs (Intel Xeon)."]}